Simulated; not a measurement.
{"formula": "GdGaF6", "space_group": "R-3", "property": "relaxed structure and formation energy", "method": {"name": "r²SCAN", "program": "dft", "known_error": "On oxides and halides in our tests, it missed measured formation enthalpies by 0.07 eV per atom and volumes by 1% on average. Its competing phases and elements may have used any of our builds. Put on one zero, their energies agreed within 0.13 meV per atom in nine of ten, but about one magnetic run in fifty ended in another state."}, "notes": ["A learned potential took the relaxation's first steps, and DFT finished it. No distortion of lower symmetry was looked for, except any that an order of spins or orbitals brings, so the crystal may be unstable against one.", "The hull is built from a list of measured and predicted phases of these elements, in the same method. Most of those were relaxed by a learned potential and then loosely by DFT, which in a few left the potential's cell as it was.", "The gap of a halide in r²SCAN is typically 25 to 35% too narrow, by our tests.", "r²SCAN can choose the wrong magnetic order, or give one to a crystal that really has none."], "caution": "Some of these results are doubtful; see the notes after them.", "structure": {"cell": {"a": 5.411, "c": 14.338}, "sites": [["Gd", "3a", 0, 0, 0], ["Ga", "3b", 0, 0, 0.5], ["F", "18f", 0.0315, 0.4042, 0.2432]], "relaxed_in": "r²SCAN", "before_relaxation": {"source": "a calculated one, made by putting other elements into a structure from the Materials Project or the Crystallography Open Database and relaxing it with the learned potential PET-OMat", "space_group": "R-3", "cell": {"a": 5.767, "c": 14.43}, "sites": [["Gd", "3a", 0, 0, 0], ["Ga", "3b", 0, 0, 0.5], ["F", "18f", 0.0256, 0.4595, 0.2438]]}}, "values": {"formation_energy_eV_per_atom": -3.601, "energy_above_hull_meV_per_atom": 56, "cohesive_energy_eV_per_atom": 5.12, "band_gap_eV": 6.33, "gap_is_direct": false, "least_direct_gap_eV": 6.81, "density_g_per_cm3": 4.67, "volume_Å3_per_atom": 15.15, "magnetic_order": "ferromagnetic", "kind_of_order_is_decided_in_this_method": false, "net_moment_μB_per_formula_unit": 7.0, "dimensions_of_bonding": 3, "is_polar": false, "nearest_neighbours_Å": {"Ga–F": 1.89, "Gd–F": 2.23}, "neighbours": {"Gd": "6 F at 2.23 Å [GdF₆ octahedron]", "Ga": "6 F at 1.89 Å [GaF₆ octahedron]", "F": "1 Ga at 1.89 Å and 1 Gd at 2.23 Å"}, "shortest_distances_of_other_pairs_Å": {"Gd–Ga": 3.93}, "lowest_mixture_of_other_formulas": [{"formula": "GaF3", "space_group": "R-3c", "share_of_atoms": 0.5, "formation_energy_eV_per_atom": -2.903, "structure_is_from": "the Materials Project"}, {"formula": "GdF3", "space_group": "Pnma", "share_of_atoms": 0.5, "formation_energy_eV_per_atom": -4.412, "structure_is_by_analogy": true}], "energy_above_that_mixture_meV_per_atom": 56}, "notes_on_the_results": {"notes": ["The lowest orders that were compared lie within 1 meV per magnetic atom of each other, so in this method the crystal would order only below about 10 K, if at all, unless other pairs of spins couple more strongly.", "Through its 6 F, Gd shares corners with 6 Ga. Through its 6 F, Ga shares corners with 6 Gd.", "The formation energy is relative to ferromagnetic hcp Gd, α-Ga and F₂ molecules.", "Another structure of this formula, one from Alexandria in space group Fm-3m, lies 5 meV per atom above the crystal, which counts as a tie, and its volume is about 14% larger.", "The magnetic order is undecided, since the lowest states are too close to rank with confidence.", "The gap depends on the order: in r²SCAN and on the same k-points, another state, with opposed spins and no net moment, has a gap that is 0.06 eV wider.", "The band gap runs from the top of the valence bands at the zone-boundary point k = (0.5, 0, 0.5) in the majority spin to the bottom of the conduction bands at Γ in the other. The least direct gap within one spin lies at the zone-boundary point k = (0.5, 0, 0.5). Here k is in the reciprocal axes of the conventional cell."]}, "run_times": {"relaxation_and_ground_state": ["r²SCAN single point, 4 runs (spin-polarised): from 7 s (8 atoms, 4×4×4 k-mesh) to 23 s (8 atoms, 392 k-points) on 4 vCPUs (Intel Xeon 6975P-C), summing to 54 s.", "r²SCAN relaxation (8 atoms, 4×4×4 k-mesh, spin-polarised, 8 steps): 28 s on 4 vCPUs (AMD EPYC).", "r²SCAN single point, 2 runs (16 atoms, spin-polarised, light settings): 6 s (54 k-points) and 7 s (64 k-points) on 16 vCPUs (AMD EPYC).", "r²SCAN single point, 4 runs (spin-polarised, light settings): from 9 s (8 atoms, 108 k-points) to 9 s (8 atoms, 128 k-points) on 4 vCPUs (AMD EPYC), summing to 36 s.", "r²SCAN single point with band energies, 2 runs (8 atoms, 392 k-points, spin-polarised): 14 s (bands at 89 k-points) and 20 s (bands at 72 k-points) on 4 vCPUs (Intel Xeon 6975P-C).", "Together these used 14 vCPU-minutes."]}}